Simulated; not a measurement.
{"material": "amorphous Ta₃₆Ge₂₈Zr₂₂Hf₁₄ oxide", "family": "optical oxide films and glasses", "design": {"base": "Ta", "second": "Hf", "second_percent": 14, "third": "Ge", "third_percent": 28, "fourth": "Zr", "fourth_percent": 22}, "nominal_atomic_percent": {"Ge": 8.81, "Hf": 4.4, "O": 68.55, "Ta": 11.32, "Zr": 6.92}, "method": "One cell of this glass, which learned potentials quenched from the melt and DFT then relaxed. One cell's values scatter about the glass's. Springs kept the hot anions from pairing. So fast a quench leaves more disorder than a real glass has, and the composition may really crystallise or unmix. VASP then calculated the cells in r²SCAN+rVV10 at one k-point, without spin. A cell counts as relaxed if no force is over 0.15 eV/Å. A learned potential proposes how the ions follow a strain or a field, and directions in which it slides are pinned. That can leave one cell's modulus a fifth too high. The moduli are Voigt's averages, an upper bound. Neighbours are counted within 1.32 times the cation's usual distance to its three nearest anions, and their means are over the cations. The mean bond length averages each kind of bond's median. The formation energy is from the elements' crystals and molecules, whose runs had their own cutoff and k-meshes, with no correction. The electrons' responses are plain r²SCAN's. The spectrum is of independent electrons on a finer mesh, with the empty bands raised by HSE06's shift. Tauc's line is fitted where α is 30,000 to 200,000 per cm, and no gap is given where it ends well below the cells' lowest transitions. The index is at 633 nm, from ε∞ in a finite field, with that spectrum's dispersion.", "check_against_measurements": {"summary": "Against measurements on dense films and bulk glasses of oxides and oxynitrides, this method's mean error, and its root-mean-square error in a change, were: density 1% low and 5% (45 cases); Young's modulus 18% low and 21% (29 cases); index 1% high and 3% (34 cases); dielectric constant κ 3% low and 37% (76 cases); Tauc gap 13% low and 23% (31 cases, and 1 with no value). Over amorphous materials of all sorts, they were 1% high and 2% for 50 bond lengths, and 1% high and 13% for 53 coordination numbers. No formation energy or thermal conductivity was compared.", "properties": {"density": {"bar": "met", "least_change_taken_as_resolved": "12%"}, "Young's modulus": {"bar": "missed, with an error in a change of 21% (23% among films), against a bar of 11% and 64% for predicting no change", "least_change_taken_as_resolved": "26%"}, "refractive index": {"bar": "missed, with an error in a change of 4.1% among films, against a bar of 3.5% and 19% for predicting no change", "least_change_taken_as_resolved": "7%"}, "dielectric constant κ": {"bar": "missed, with an error in a change of 37% (45% among films), against a bar of 15% and 90% for predicting no change", "least_change_taken_as_resolved": "57%"}, "Tauc gap": {"bar": "missed, with an error in a change of 23%, against a bar of 9% and 39% for predicting no change", "least_change_taken_as_resolved": "26%"}, "mean bond length": {"bar": "missed, with an error in a change of 2.7% among films, against a bar of 2% and 22% for predicting no change", "least_change_taken_as_resolved": "4%"}, "mean coordination number": {"bar": "missed, with an error in a change of 13% (15% among films), against a bar of 10% and 69% for predicting no change", "least_change_taken_as_resolved": "17%"}}}, "atoms_in_the_cell": {"Ge": 9, "Hf": 4, "O": 70, "Ta": 12, "Zr": 7}, "density_g_per_cm3": 6.859, "youngs_modulus_gpa": 112.283, "mean_coordination": 5.781, "mean_bond_length_angstrom": 1.987, "formation_energy_ev_per_atom": -2.9, "static_dielectric_constant": 18.105, "refractive_index": 2.075, "tauc_gap_ev": 4.835, "bulk_modulus_gpa": 88.64, "shear_modulus_gpa": 43.559, "electronic_dielectric_constant": 4.159, "hse06_gap_between_levels_at_gamma_ev": 4.929, "failures": [], "structure_from_the_learned_potential": {"cubic_cell_side_angstrom": 11.013, "positions_angstrom": {"Ge": [[5.548, 9.95, 5.425], [6.915, 6.772, 9.117], [2.137, 4.362, 1.613], [8.368, 2.746, 0.987], [0.144, 10.263, 4.469], [9.228, 8.088, 3.422], [6.088, 10.411, 2.376], [9.422, 9.071, 7.084], [4.393, 2.768, 7.62]], "Hf": [[0.839, 7.449, 5.841], [5.273, 1.456, 10.836], [4.984, 9.13, 9.592], [2.637, 7.392, 0.097]], "O": [[1.369, 3.496, 0.245], [8.767, 6.843, 10.082], [3.614, 1.604, 1.175], [1.27, 10.809, 8.386], [9.325, 10.35, 8.237], [2.829, 4.586, 5.045], [6.422, 6.101, 1.804], [8.875, 0.868, 5.58], [2.914, 7.223, 5.13], [7.974, 2.044, 7.805], [7.411, 3.606, 2.192], [6.307, 5.408, 10.041], [3.749, 2.017, 4.008], [3.033, 8.193, 9.381], [10.932, 0.92, 3.842], [4.21, 9.706, 7.765], [10.381, 7.575, 7.573], [9.761, 3.374, 4.185], [7.998, 8.535, 6.318], [1.196, 3.107, 8.449], [5.298, 3.548, 0.747], [3.984, 7.027, 2.923], [5.531, 8.269, 5.794], [1.18, 0.015, 0.146], [8.934, 1.438, 2.006], [7.042, 9.467, 1.319], [7.627, 6.241, 7.61], [5.202, 6.006, 5.835], [1.526, 0.143, 5.464], [1.941, 6.368, 7.417], [10.472, 4.909, 8.958], [6.294, 10.967, 9.626], [0.866, 6.59, 10.538], [3.433, 1.347, 7.14], [2.374, 8.867, 1.435], [10.609, 8.787, 10.005], [6.581, 10.296, 4.041], [4.391, 9.985, 2.367], [6.988, 8.438, 9.767], [5.314, 7.324, 8.38], [3.189, 5.408, 0.366], [9.589, 3.641, 0.187], [5.687, 4.508, 3.815], [7.359, 2.063, 10.732], [9.257, 5.42, 2.632], [9.162, 10.676, 10.777], [6.255, 0.038, 6.588], [7.151, 2.136, 4.288], [5.706, 2.846, 6.475], [1.239, 5.701, 2.32], [10.361, 7.078, 4.32], [1.278, 3.212, 2.911], [4.831, 2.399, 9.241], [9.583, 9.79, 3.672], [7.754, 5.299, 5.115], [1.275, 2.706, 5.639], [2.055, 8.813, 6.824], [10.715, 9.38, 5.98], [4.741, 7.41, 0.074], [1.187, 8.844, 4.098], [0.409, 5.413, 5.641], [3.83, 10.11, 5.115], [4.124, 10.582, 10.773], [10.312, 1.539, 9.623], [9.415, 7.949, 1.706], [3.688, 4.354, 2.545], [6.059, 1.08, 1.852], [3.582, 4.272, 7.609], [7.626, 7.39, 3.89], [2.1, 0.119, 2.939]], "Ta": [[9.106, 1.723, 3.89], [2.612, 10.668, 6.991], [10.492, 6.746, 9.354], [5.181, 5.5, 0.53], [4.07, 5.617, 4.264], [1.876, 1.845, 4.14], [7.143, 1.626, 6.182], [2.78, 10.899, 1.214], [0.077, 3.31, 9.917], [6.989, 6.844, 5.916], [7.51, 5.315, 3.178], [10.99, 10.653, 9.773]], "Zr": [[8.082, 0.756, 9.319], [1.716, 4.308, 6.873], [8.55, 8.791, 0.187], [10.933, 5.029, 3.709], [5.175, 2.798, 2.773], [3.114, 8.749, 3.519], [3.643, 7.519, 7.22]]}}, "structure_relaxed_by_dft": {"cubic_cell_side_angstrom": 10.865, "positions_angstrom": {"Ge": [[5.85, 9.791, 5.373], [6.908, 6.651, 8.861], [2.111, 4.164, 1.659], [8.296, 2.647, 0.933], [0.464, 10.243, 4.132], [9.269, 8.065, 3.13], [6.143, 10.204, 2.318], [9.162, 9.199, 6.706], [4.124, 3.046, 7.653]], "Hf": [[0.713, 7.465, 5.732], [5.14, 1.435, 10.717], [4.919, 8.936, 9.625], [2.483, 7.104, 0.395]], "O": [[1.322, 3.239, 0.384], [8.726, 6.688, 9.627], [3.584, 1.513, 1.344], [1.369, 10.702, 8.243], [9.222, 10.312, 8.02], [2.721, 4.018, 5.139], [6.422, 6.037, 1.647], [8.554, 0.866, 5.568], [2.833, 6.773, 5.362], [7.837, 2.19, 7.747], [7.336, 3.498, 2.127], [6.254, 5.268, 9.756], [3.742, 1.851, 4.11], [2.86, 7.917, 9.44], [10.764, 1.116, 4.056], [4.155, 9.523, 7.854], [9.968, 7.638, 7.201], [9.439, 3.395, 4.122], [7.526, 8.773, 6.152], [1.488, 2.993, 8.542], [5.23, 3.453, 0.804], [3.888, 6.675, 3.028], [5.433, 8.113, 4.953], [1.196, 10.782, 0.158], [8.871, 1.356, 1.97], [7.018, 9.21, 1.233], [7.546, 6.296, 7.286], [5.221, 5.835, 5.741], [1.666, 0.217, 5.401], [1.315, 6.446, 7.653], [10.456, 4.709, 8.558], [6.144, 10.82, 9.518], [0.785, 6.361, 10.392], [3.323, 1.55, 7.035], [2.411, 8.688, 1.631], [10.572, 8.613, 9.669], [6.775, 10.309, 3.946], [4.423, 9.805, 2.505], [6.897, 8.292, 9.588], [5.211, 7.204, 8.233], [3.18, 5.167, 0.407], [9.453, 3.632, 0.124], [5.62, 4.462, 3.71], [7.242, 2.049, 10.534], [9.204, 5.343, 2.397], [9.066, 10.5, 10.532], [6.106, 0.199, 6.597], [6.875, 2.175, 4.249], [5.487, 3.081, 6.554], [1.295, 5.655, 2.201], [10.345, 7.049, 4.077], [1.136, 3.218, 3.046], [4.535, 2.534, 9.239], [9.8, 9.753, 3.205], [7.736, 5.274, 4.918], [0.83, 2.683, 5.907], [2.06, 8.718, 6.74], [10.5, 9.397, 5.612], [4.601, 7.253, 0.159], [1.472, 8.703, 4.149], [0.36, 5.4, 5.536], [4.033, 10.048, 5.255], [4.022, 10.406, 10.724], [10.208, 1.533, 9.43], [9.487, 7.734, 1.447], [3.557, 4.084, 2.68], [6.056, 1.004, 1.762], [3.354, 4.654, 7.632], [7.691, 7.384, 3.692], [1.795, 0.189, 2.963]], "Ta": [[8.937, 1.668, 3.878], [2.815, 10.578, 6.884], [10.549, 6.649, 8.938], [5.181, 5.338, 0.424], [3.939, 5.29, 4.368], [1.851, 2.071, 4.464], [6.892, 1.84, 6.164], [2.706, 10.658, 1.341], [0.122, 3.251, 9.794], [6.855, 6.793, 5.607], [7.476, 5.208, 3.005], [0.057, 10.512, 9.55]], "Zr": [[7.934, 0.743, 9.114], [1.398, 4.29, 6.964], [8.542, 8.588, 10.863], [10.757, 4.965, 3.609], [5.111, 2.607, 2.848], [3.432, 8.476, 3.777], [3.3, 7.263, 7.534]]}}, "run_times": ["melt and quench on the learned potential PET-MAD-S 1.6 (with VASP's single points, to correct its pressure), 6 runs (98 to 102 atoms): 9,352 to 10,259 s each on 4 vCPUs (AMD EPYC).", "r²SCAN+rVV10 relaxation in VASP, 6 runs (98 to 102 atoms): 836 to 3,992 s each on 16 vCPUs (AMD EPYC, Intel Xeon).", "r²SCAN response to a field in VASP, 4 runs (98 to 102 atoms): 1,774 to 3,394 s each on 16 vCPUs (AMD EPYC).", "r²SCAN+rVV10 force constants in VASP, 4 runs (98 to 102 atoms): 968 to 1,500 s each on 16 vCPUs (AMD EPYC, Intel Xeon).", "r²SCAN+rVV10 elastic constants in VASP, 6 runs (98 to 102 atoms): 1,880 to 5,103 s each on 16 vCPUs (AMD EPYC, Intel Xeon).", "HSE06 levels in VASP, 4 runs (98 to 102 atoms): 268 to 411 s each on 16 vCPUs (AMD EPYC, Intel Xeon).", "r²SCAN optical spectrum in VASP, 4 runs (98 to 102 atoms): 704 to 1,061 s each on 16 vCPUs (AMD EPYC, Intel Xeon)."]}